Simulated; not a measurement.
{"film": "amorphous In–Ga–Zn oxide (In:Ga:Zn = 2:1:1)", "defect": "two H in an oxygen vacancy", "method": "Plane-wave PAW DFT in VASP 6.6.1, with the potentials In_d, Ga_d_GW, Zn, O and H, at 450 eV, in a periodic amorphous cell of about 72 metal atoms, made self-consistent at the one k-point (¼, ¼, ¼). Each run begins with a rough one in PBEsol, which in a charged cell gives a BRMIX warning, as it starts from neutral atoms. Every run is a single point at a structure that r²SCAN relaxed in our DFT code, in a cell that a learned potential had quenched. A defect's structure is a minimum from a search about one site. It needn't be the lowest there, nor its charge the stable one. The cell has one defect for about 100 O, and a uniform background cancels any charge. Its O are matched to the perfect film's by the least movement, which also names any vacant site, and a distance from the defect is from the nearest of that site and its H. r²SCAN and LAK are meta-GGAs, and HSE06 is a screened hybrid. A shift is a core electron's binding energy, as XPS sees it, less its element's mean in the perfect cell. An initial-state shift has no hole, and is that of the depth of r²SCAN's 1s level, for the metals too. A shift with the hole comes from the cost in total energy of taking an electron from one atom's O 1s, In 3d, Ga 2p or Zn 2p shell and out of the cell, while the valence electrons relax, without spin, and the atoms and the other core electrons are held. That cost less the 1s level's depth is set against its mean over eight O, or two atoms of that metal, drawn at random from the perfect cell, and the difference is added to the initial-state shift. A defect's cell is aligned with the perfect one on the levels of the half of the atoms that lie furthest from the defect. The atoms described are any hydroxyl's O, the nearest metal to any H on metal and, where electrons are trapped, the nearby metal or pair of metals whose spheres gain most s electrons in r²SCAN. Beside an H, those must also match the metals that hold the electrons in our DFT code. If that leaves no O or no metal, the most changed one is added, which is that within 4 Å whose 1s level the defect moves most, up or down. In, Ga and Zn count as bonded to O within 2.65, 2.35 and 2.5 Å, and to H within 2.45, 2.2 and 2.25, and H to O within 1.3.", "film's_making": "The film is modelled by 8 cubic, periodic and stoichiometric cells of 171 atoms, with no surface and no hydrogen of their own. A learned potential cooled each from a melt, at 10 K/ps from 1,900 to 700 K, at no pressure. r²SCAN relaxed the cells to zero pressure, though a cube keeps a shear stress of about 1 GPa, and aged them: it put a vacancy (neutral, and +2) or a proton at each O, or a hydride beside each metal atom, relaxed, undid that and relaxed again, and kept any form that was over 0.04 eV lower with no O–O or metal–metal bond. A wider search can still find lower ones. A sputtered or ALD film isn't made so, and its structure may differ.", "known_errors": "An initial-state shift can have the wrong sign beside a defect: in our first 450 or so defects, r²SCAN's hole added 0.4 to 1.0 eV at a hydroxyl, and took 0.3 to 1.0 eV from a metal with trapped electrons, 0.2 ± 0.1 from a hydride's metal and 0.1 ± 0.2 from an O beside a vacancy. Beside a charged defect that was alone, with no free carriers, the shifts would be roughly 0.2 eV higher for each positive charge and lower for each negative one, which can be 100% of them, and that isn't added. The few drawn atoms leave the zero of the shifts with a hole unsure by about 0.04 eV, or 8% of a shift of 0.5 eV. In five defects' cells, a cutoff of 600 eV or four k-points moved r²SCAN's shifts by at most 0.01 eV, or 2% of their mean size. Between gases, such shifts were within about 5% of those of PySCF with all electrons, though each metal had only two or three gases. No larger cell was tried, and no second code has repeated a film.", "lab_check": "Against hydroxyls' measured O 1s shifts in eight crystalline hydroxides and oxyhydroxides, r²SCAN's were 14% (0.16 eV) off on average, mostly too small, which passes our bar of 25%. LAK's and HSE06's were 12% off. In amorphous InGaZnO₄, ZnGa₂O₄ and ZnAl₂O₄, seven separations of O 1s from a metal's line, less the same in that metal's own oxide, were 92% (0.23 eV) off in r²SCAN, which misses that bar, though the sources themselves scatter by 0.1 to 0.3 eV. The shifts of metal–metal bonds in GaSe and InSe had the right sign and were 33% too small, but are too few for a test. No shift at a vacancy or a hydride was checked.", "series": "XPS shifts: pairs of H in oxygen vacancies in amorphous In–Ga–Zn oxide (In:Ga:Zn = 2:1:1)", "cell": {"name": "cell 7, site 160", "atoms_with_no_defect": "In36 Ga18 Zn18 O99", "side_Å": 13.11, "film's_density_g/cm³": 6.1}, "charge": "0", "hydrogen_is": "two H on metals", "metals_about_the_vacant_site_in_the_perfect_film": "Ga2Zn", "atoms_within_4_Å_of_the_defect_or_described_below,_by_their_numbers_in_this_cell,_xyz_in_Å": "the vacant site: 0.14 -0.20 -0.28; H 170: 0.00 0.00 0.00; H 171: 1.02 -0.75 -1.75; Ga 37: -0.70 1.25 0.60; Ga 42: 2.04 -1.31 -0.68; Zn 65: -0.57 -1.61 0.78; O 143: 0.76 -2.74 -0.16; Ga 41: -1.47 -1.31 -2.28; O 145: -1.18 0.46 -2.49; O 141: -1.94 -1.76 -0.53; O 123: 1.51 1.82 -1.71; O 139: 3.60 -0.43 -1.35; O 130: 2.45 -0.61 1.03; O 93: 2.65 -2.89 -1.89; O 101: 0.88 2.34 1.00; O 122: -2.02 0.55 1.70; O 168: -0.47 -2.59 -3.13; Ga 46: 0.85 -3.49 -2.17; O 127: 0.12 -1.41 2.53; In 6: 0.34 1.62 -3.41; O 147: -1.53 2.55 -0.36; Zn 62: 3.23 1.23 -2.45; Zn 60: 3.67 -1.54 -3.04; O 74: 3.42 0.06 -3.98; O 121: 0.79 0.31 -4.98; In 5: 2.74 1.39 1.56; Ga 45: 1.26 3.29 -0.68; In 22: -1.32 -0.29 3.54; In 7: -2.63 1.95 -2.06; In 35: 2.19 -1.82 2.74", "about_this_form": ["The film doesn't go back once this defect is undone, so its changes include a lasting rearrangement."], "atoms": [{"line": "O 1s of atom 139", "is": "the most changed O within 4 Å", "neighbours_(and_how_many_O_each_metal_has)": "Ga at 1.83 Å (4 O), Ga at 1.92 Å (4 O), Zn at 2.02 Å (4 O), Zn at 2.03 Å (4 O)", "from_the_defect_Å": 2.63, "in_the_perfect_film": "Ga at 1.85 Å (4 O), Ga at 1.90 Å (4 O), Zn at 2.11 Å (4 O), Zn at 2.12 Å (4 O)", "moved_from_there_Å": 0.39, "initial-state_shift_in_r²SCAN_eV": -0.15, "of_which_the_change_from_the_perfect_film_eV": -0.64, "shift_with_the_hole_eV": {"r²SCAN": 0.18, "LAK": 0.13, "HSE06": 0.16}}, {"line": "Ga 2p of atom 37", "is": "the nearest metal to an H on metal", "neighbours": "O at 1.81, 1.86 and 1.97 Å; H at 1.56 Å; nearest metal Zn at 2.87 Å", "from_the_defect_Å": 1.56, "in_the_perfect_film": "O at 1.83, 1.83, 1.89 and 1.92 Å; nearest metal Zn at 3.01 Å", "moved_from_there_Å": 0.15, "initial-state_shift_in_r²SCAN_eV": 0.46, "of_which_the_change_from_the_perfect_film_eV": 0.17, "shift_with_the_hole_eV": {"r²SCAN": 0.28, "LAK": 0.29, "HSE06": 0.3}}, {"line": "Ga 2p of atom 42", "is": "the nearest metal to an H on metal", "neighbours": "O at 1.89, 1.92, 1.99 and 2.08 Å; H at 1.58 Å; nearest metal Zn at 2.88 Å", "from_the_defect_Å": 1.58, "in_the_perfect_film": "O at 1.83, 1.84, 1.85 and 1.90 Å; nearest metal Zn at 2.79 Å", "moved_from_there_Å": 0.72, "initial-state_shift_in_r²SCAN_eV": -0.12, "of_which_the_change_from_the_perfect_film_eV": -0.22, "shift_with_the_hole_eV": {"r²SCAN": -0.28, "LAK": -0.29, "HSE06": -0.31}}], "other_atoms_within_4_Å": {"columns": "the atom (and its neighbours), its distance from the defect in Å, its initial-state shift in r²SCAN, and the change in that from the perfect film, in eV", "rows": ["Zn 65 (3 O and 1 H, was 5 O) 1.88 0.53 0.25", "O 143 (InGa2Zn) 2.56 0.08 -0.28", "Ga 41 (4 O) 2.61 -0.16 -0.19", "O 145 (In2Ga) 2.61 -0.17 0.16", "O 141 (InGaZn) 2.61 0.15 -0.24", "O 123 (InGaZn) 2.62 -0.03 0.00", "O 130 (In2Ga) 2.68 -0.10 0.11", "O 93 (Ga2Zn2, was GaZn3) 2.69 0.35 0.26", "O 101 (In2Ga2) 2.69 1.16 0.26", "O 122 (In2Ga, was In2GaZn) 2.70 0.11 -0.15", "O 168 (Ga3) 2.74 -0.08 -0.51", "Ga 46 (5 O) 2.77 0.07 -0.07", "O 127 (In2Zn) 2.90 -0.27 0.17", "In 6 (5 O) 2.97 -0.10 0.19", "O 147 (In2Ga) 2.99 0.04 0.02", "Zn 62 (4 O) 3.05 -0.28 -0.05", "Zn 60 (4 O) 3.05 0.21 0.13", "O 74 (GaZn2) 3.38 -0.22 0.31", "O 121 (InGa2) 3.41 0.19 0.39", "In 5 (4 O, was 5 O) 3.45 0.79 0.33", "Ga 45 (4 O) 3.59 0.02 0.04", "In 22 (6 O) 3.79 -0.20 0.08", "In 7 (6 O) 3.87 -0.45 0.04", "In 35 (5 O) 3.95 0.02 0.25"]}, "initial-state_shifts_in_r²SCAN_of_the_cell's_98_O": {"mean_change_from_the_perfect_film_of_the_14_within_4_Å_eV": -0.01, "greatest_eV": {"here": 1.16, "at_the_same_sites_in_the_perfect_film": 0.89}, "number_over_+0.8_eV": {"here": 2, "at_the_same_sites_in_the_perfect_film": 2}}, "mean_seconds_for_one_hole_on_16_vCPUs,_with_the_last_two_starting_from_r²SCAN's_orbitals": {"the start in PBEsol": 272, "r²SCAN": 390, "LAK": 556, "HSE06": 2426}, "run_times": ["r²SCAN ground state, with core levels and field gradients, in VASP, 2 runs (171 to 172 atoms): 644 to 706 s each on 16 vCPUs (Intel Xeon).", "single points with a core hole in r²SCAN, then LAK, then HSE06, in VASP, 3 runs (172 atoms): 3,164 to 3,949 s each on 16 vCPUs (AMD EPYC, Intel Xeon).", "LAK ground state, with core levels and field gradients, in VASP (172 atoms): 923 s on 16 vCPUs (AMD EPYC).", "HSE06 ground state, with core levels and field gradients, in VASP (172 atoms): 3,894 s on 16 vCPUs (Intel Xeon)."]}